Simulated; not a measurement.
{"formula": "CaMgSi", "space_group": "P2_1/m", "property": "electric field gradients and quadrupole couplings", "method": {"name": "r²SCAN", "program": "dft", "known_error": "In our tests on 74 crystals, 83 quadrupole couplings of various elements lay typically 10% from the measured ones, and within 25% four times in five, though small ones can be far off."}, "notes": ["The gradients are for atoms at rest. Vzz is the tensor's principal value of largest size. A coupling is the size of eQVzz/h, for the isotope's tabulated quadrupole moment Q (Stone, IAEA, INDC(NDS)-0833, 2021). A site's number counts its element's sites in the structure's order."], "caution": "Some of these results are doubtful; see the notes after them.", "values": {"sites": {"Ca1": {"Vzz_1e21_V_per_m2": 1.58, "asymmetry": 0.27, "isotope": "43Ca", "quadrupole_coupling_size_MHz": 1.56, "highest_NQR_line_MHz": 0.331}, "Ca2": {"Vzz_1e21_V_per_m2": 1.86, "asymmetry": 0.25, "isotope": "43Ca", "quadrupole_coupling_size_MHz": 1.84, "highest_NQR_line_MHz": 0.391}, "Ca3": {"Vzz_1e21_V_per_m2": 1.64, "asymmetry": 0.07, "isotope": "43Ca", "quadrupole_coupling_size_MHz": 1.62, "highest_NQR_line_MHz": 0.347}, "Mg1": {"Vzz_1e21_V_per_m2": -0.54, "asymmetry": 0.35, "Vzz_axis": "towards a neighbouring Si", "isotope": "25Mg", "quadrupole_coupling_size_MHz": 2.61, "highest_NQR_line_MHz": 0.764}, "Mg2": {"Vzz_1e21_V_per_m2": 0.44, "asymmetry": 0.98, "isotope": "25Mg", "quadrupole_coupling_size_MHz": 2.1, "highest_NQR_line_MHz": 0.556}, "Mg3": {"Vzz_1e21_V_per_m2": -0.66, "asymmetry": 0.39, "Vzz_axis": "towards a neighbouring Si", "isotope": "25Mg", "quadrupole_coupling_size_MHz": 3.16, "highest_NQR_line_MHz": 0.923}, "Si1": {"Vzz_1e21_V_per_m2": -1.78, "asymmetry": 0.48}, "Si2": {"Vzz_1e21_V_per_m2": -2.77, "asymmetry": 0.23}, "Si3": {"Vzz_1e21_V_per_m2": 1.99, "asymmetry": 0.0}}}, "structure": {"cell": {"a": 7.334, "b": 4.431, "c": 12.625, "beta": 90.17}, "sites": [["Ca", "2e", 0.0074, 0.25, 0.2959], ["Ca", "2e", 0.5207, 0.25, 0.3779], ["Ca", "2e", 0.6494, 0.25, 0.0859], ["Mg", "2e", 0.0147, 0.25, 0.908], ["Mg", "2e", 0.1488, 0.25, 0.5405], ["Mg", "2e", 0.6497, 0.25, 0.7909], ["Si", "2e", 0.2268, 0.25, 0.0906], ["Si", "2e", 0.2773, 0.25, 0.7505], ["Si", "2e", 0.7709, 0.25, 0.5778]], "relaxed_in": "r²SCAN", "starting_structure": "a calculated one from the Alexandria database"}, "ground_state": {"method": "r²SCAN", "program": "dft", "energy_above_hull_meV_per_atom": 8, "magnetic_order": "none"}, "notes_on_the_results": {"notes": ["Where the asymmetry is near 1, Vzz's sign and axis say little.", "The remaining notes are on the crystal's structure and ground state.", "The crystal lies 8 meV per atom above another structure of this formula, a measured one (COD 4000954) in space group Pnma.", "In r²SCAN, a gap as narrow as this crystal's is often half the real one, or less."]}, "run_times": {"this_property": ["r²SCAN single point with electric field gradients (18 atoms, 100 k-points): 9 s on 16 vCPUs (AMD EPYC)."]}}